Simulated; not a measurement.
{"material": "amorphous Ga₅₇Sn₄₃ oxide", "family": "amorphous oxide semiconductors", "design": {"base": "Sn", "second": "Ga", "second_percent": 57, "third": null, "third_percent": 0, "fourth": null, "fourth_percent": 0}, "nominal_atomic_percent": {"Ga": 20.99, "O": 63.17, "Sn": 15.84}, "method": "One cell of this glass, which learned potentials quenched from the melt and DFT then relaxed. One cell's values scatter about the glass's. Springs kept the hot anions from pairing. So fast a quench leaves more disorder than a real glass has, and the composition may really crystallise or unmix. VASP then calculated the cells in r²SCAN+rVV10 at one k-point, without spin. A cell counts as relaxed if no force is over 0.15 eV/Å. A learned potential proposes how the ions follow a strain or a field, and directions in which it slides are pinned. That can leave one cell's modulus a fifth too high. The moduli are Voigt's averages, an upper bound. Neighbours are counted within 1.32 times the cation's usual distance to its three nearest anions, and their means are over the cations. The mean bond length averages each kind of bond's median. The formation energy is from the elements' crystals and molecules, whose runs had their own cutoff and k-meshes, with no correction. The electrons' responses are plain r²SCAN's. ε∞ is from our DFT code, by perturbation theory on a 3×3×3 mesh, with the cells as VASP had relaxed them. The ions' part of κ is VASP's, with Born charges from a finite field at one k-point. The spectrum is VASP's, of independent electrons on a 3×3×3 mesh, with the empty bands raised by HSE06's shift. Tauc's line is fitted where α is 30,000 to 200,000 per cm, and no gap is given where it ends well below the cells' lowest transitions. The index is at 633 nm, from our DFT code's ε∞, with that spectrum's dispersion.", "check_against_measurements": {"summary": "Against measurements on dense films and bulk glasses of oxides and oxynitrides, this method's mean error, and its root-mean-square error in a change, were: density 1% low and 5% (45 cases); Young's modulus 18% low and 21% (29 cases); index 1% high and 3% (34 cases); dielectric constant κ 3% low and 37% (76 cases); Tauc gap 13% low and 23% (31 cases, and 1 with no value). Over amorphous materials of all sorts, they were 1% high and 2% for 50 bond lengths, and 1% high and 13% for 53 coordination numbers. No formation energy or thermal conductivity was compared. Those cases had ε∞ from VASP's finite field at one k-point, so the index and κ with our DFT code's ε∞ haven't been compared with measurements.", "properties": {"density": {"bar": "met", "least_change_taken_as_resolved": "12%"}, "Young's modulus": {"bar": "missed, with an error in a change of 21% (23% among films), against a bar of 11% and 64% for predicting no change", "least_change_taken_as_resolved": "26%"}, "refractive index": {"bar": "missed, with an error in a change of 4.1% among films, against a bar of 3.5% and 19% for predicting no change", "least_change_taken_as_resolved": "7%"}, "dielectric constant κ": {"bar": "missed, with an error in a change of 37% (45% among films), against a bar of 15% and 90% for predicting no change", "least_change_taken_as_resolved": "57%"}, "mean bond length": {"bar": "missed, with an error in a change of 2.7% among films, against a bar of 2% and 22% for predicting no change", "least_change_taken_as_resolved": "4%"}, "mean coordination number": {"bar": "missed, with an error in a change of 13% (15% among films), against a bar of 10% and 69% for predicting no change", "least_change_taken_as_resolved": "17%"}}}, "atoms_in_the_cell": {"Ga": 22, "O": 65, "Sn": 16}, "density_g_per_cm3": 5.601, "youngs_modulus_gpa": 114.909, "mean_coordination": 4.974, "mean_bond_length_angstrom": 1.973, "formation_energy_ev_per_atom": -1.856, "static_dielectric_constant": 10.891, "refractive_index": 1.983, "bulk_modulus_gpa": 93.469, "shear_modulus_gpa": 44.363, "electronic_dielectric_constant": 3.775, "hse06_gap_between_levels_at_gamma_ev": 2.574, "failures": [], "structure_from_the_learned_potential": {"cubic_cell_side_angstrom": 11.019, "positions_angstrom": {"Ga": [[2.273, 6.337, 5.368], [0.271, 3.7, 8.675], [3.661, 10.763, 0.136], [6.463, 6.269, 9.652], [8.45, 6.236, 4.543], [8.86, 0.313, 8.563], [0.527, 3.431, 0.997], [5.566, 1.896, 1.178], [8.59, 10.916, 5.797], [9.32, 5.553, 10.179], [8.242, 9.062, 3.076], [9.923, 6.909, 1.769], [7.6, 1.115, 3.383], [6.187, 4.809, 6.476], [8.874, 3.784, 2.809], [1.773, 6.347, 2.15], [4.803, 7.171, 7.29], [2.418, 9.498, 2.459], [10.99, 0.609, 1.949], [0.908, 6.526, 9.895], [3.342, 10.191, 5.341], [5.468, 9.858, 1.998]], "O": [[4.874, 9.341, 0.198], [4.656, 3.34, 1.702], [3.646, 10.77, 1.959], [9.975, 8.406, 2.969], [0.857, 2.087, 2.48], [6.208, 0.53, 2.186], [8.662, 6.762, 0.433], [6.989, 3.264, 7.356], [4.797, 8.937, 3.43], [7.666, 4.864, 9.798], [1.276, 7.105, 3.831], [7.92, 10.4, 7.367], [3.047, 6.574, 7.053], [7.862, 4.815, 5.54], [0.939, 7.785, 6.482], [4.536, 1.254, 10.698], [3.756, 6.181, 4.342], [0.832, 4.622, 2.447], [9.639, 3.17, 1.241], [9.907, 3.277, 4.377], [2.683, 6.068, 10.389], [1.006, 4.977, 5.564], [1.51, 8.4, 9.53], [10.758, 4.327, 10.358], [8.162, 10.795, 10.291], [10.793, 1.003, 0.069], [10.44, 10.293, 5.518], [2.138, 10.43, 6.946], [4.2, 0.668, 4.929], [7.338, 2.853, 2.835], [3.933, 1.956, 7.673], [3.34, 5.404, 1.935], [3.995, 8.763, 6.257], [5.216, 6.204, 0.003], [5.965, 6.698, 5.943], [6.988, 2.408, 0.152], [0.443, 6.612, 0.807], [0.971, 10.166, 1.468], [7.487, 7.697, 4.045], [7.088, 7.931, 9.409], [2.736, 7.966, 1.469], [7.846, 1.56, 5.206], [1.166, 5.309, 8.347], [9.775, 7.031, 5.58], [1.183, 2.143, 8.445], [1.445, 1.96, 5.635], [2.925, 3.337, 4.098], [7.81, 10.398, 4.17], [10.092, 8.943, 0.011], [5.006, 3.792, 5.415], [5.64, 5.672, 8.12], [8.644, 2.087, 9.288], [4.78, 3.568, 9.716], [9.199, 5.617, 2.96], [9.114, 0.579, 2.14], [6.074, 5.584, 3.183], [9.741, 1.434, 6.898], [10.163, 6.697, 8.955], [4.162, 8.189, 8.823], [1.89, 9.677, 4.21], [7.229, 9.047, 1.545], [9.936, 4.186, 7.414], [2.312, 0.053, 9.968], [2.236, 3.249, 10.906], [10.689, 10.682, 8.567]], "Sn": [[4.475, 4.452, 3.428], [2.459, 8.524, 7.686], [0.899, 3.407, 4.131], [0.125, 8.55, 4.728], [3.579, 2.313, 5.766], [5.497, 7.25, 4.093], [8.759, 3.066, 6.139], [8.81, 1.509, 0.279], [10.809, 6.03, 7.017], [6.789, 3.111, 9.305], [3.859, 4.564, 0.206], [8.159, 8.803, 10.761], [3.052, 2.052, 9.417], [0.474, 10.156, 10.363], [0.554, 0.648, 6.951], [3.832, 7.675, 10.772]]}}, "structure_relaxed_by_dft": {"cubic_cell_side_angstrom": 10.987, "positions_angstrom": {"Ga": [[2.27, 6.305, 5.37], [0.261, 3.677, 8.643], [3.665, 10.703, 0.106], [6.451, 6.237, 9.638], [8.407, 6.23, 4.521], [8.841, 0.325, 8.533], [0.532, 3.406, 0.989], [5.533, 1.878, 1.169], [8.543, 10.871, 5.782], [9.292, 5.522, 10.16], [8.228, 9.061, 3.048], [9.886, 6.917, 1.746], [7.567, 1.127, 3.384], [6.17, 4.794, 6.465], [8.833, 3.79, 2.797], [1.759, 6.326, 2.149], [4.81, 7.167, 7.292], [2.429, 9.476, 2.456], [10.96, 0.588, 1.953], [0.899, 6.497, 9.861], [3.375, 10.152, 5.303], [5.451, 9.829, 2.001]], "O": [[4.884, 9.29, 0.203], [4.636, 3.324, 1.704], [3.643, 10.764, 1.937], [9.96, 8.402, 2.961], [0.86, 2.072, 2.481], [6.2, 0.526, 2.179], [8.605, 6.744, 0.422], [6.971, 3.24, 7.336], [4.749, 8.935, 3.448], [7.646, 4.824, 9.763], [1.286, 7.095, 3.828], [7.878, 10.36, 7.36], [3.046, 6.563, 7.055], [7.842, 4.802, 5.522], [0.93, 7.778, 6.481], [4.542, 1.229, 10.634], [3.763, 6.162, 4.348], [0.817, 4.609, 2.438], [9.6, 3.16, 1.23], [9.873, 3.256, 4.359], [2.677, 6.03, 10.353], [0.984, 4.959, 5.546], [1.5, 8.37, 9.508], [10.748, 4.322, 10.335], [8.124, 10.77, 10.26], [10.766, 0.996, 0.07], [10.407, 10.279, 5.487], [2.149, 10.398, 6.917], [4.228, 0.673, 4.89], [7.282, 2.873, 2.844], [3.924, 1.96, 7.635], [3.335, 5.391, 1.941], [4.023, 8.736, 6.242], [5.206, 6.175, 0.024], [5.978, 6.688, 5.944], [6.966, 2.401, 0.158], [0.439, 6.598, 0.791], [0.973, 10.112, 1.454], [7.459, 7.705, 4.032], [7.045, 7.909, 9.343], [2.737, 7.942, 1.462], [7.801, 1.561, 5.206], [1.16, 5.295, 8.309], [9.743, 7.027, 5.554], [1.186, 2.124, 8.416], [1.449, 1.94, 5.61], [2.918, 3.345, 4.085], [7.754, 10.369, 4.162], [10.038, 8.915, 0.02], [5.009, 3.768, 5.392], [5.609, 5.636, 8.11], [8.646, 2.098, 9.267], [4.756, 3.555, 9.686], [9.174, 5.619, 2.94], [9.077, 0.563, 2.145], [6.076, 5.593, 3.174], [9.717, 1.439, 6.893], [10.11, 6.683, 8.922], [4.151, 8.192, 8.817], [1.885, 9.666, 4.204], [7.2, 9.017, 1.528], [9.895, 4.18, 7.392], [2.308, 0.035, 9.916], [2.231, 3.22, 10.878], [10.663, 10.632, 8.538]], "Sn": [[4.488, 4.444, 3.419], [2.459, 8.509, 7.667], [0.894, 3.393, 4.118], [0.126, 8.532, 4.722], [3.577, 2.301, 5.73], [5.478, 7.25, 4.107], [8.732, 3.059, 6.12], [8.781, 1.499, 0.285], [10.757, 6.024, 6.997], [6.763, 3.082, 9.277], [3.84, 4.542, 0.212], [8.109, 8.781, 10.702], [3.049, 2.036, 9.383], [0.471, 10.11, 10.335], [0.558, 0.638, 6.924], [3.822, 7.636, 10.745]]}}, "run_times": ["r²SCAN response to a field in our DFT code, 4 runs (98 to 103 atoms): 26 to 30 s each on one H100."]}